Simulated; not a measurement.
{"formula": "Ca8Mg2Rh", "space_group": "C2/m", "property": "electric field gradients and quadrupole couplings", "method": {"name": "r²SCAN", "program": "dft", "known_error": "In our tests on 74 crystals, 83 quadrupole couplings of various elements lay typically 10% from the measured ones, and within 25% four times in five, though small ones can be far off."}, "notes": ["The gradients are for atoms at rest. Vzz is the tensor's principal value of largest size. A coupling is the size of eQVzz/h, for the isotope's tabulated quadrupole moment Q (Stone, IAEA, INDC(NDS)-0833, 2021). A site's number counts its element's sites in the structure's order."], "caution": "Some of these results are doubtful; see the notes after them.", "values": {"sites": {"Ca1": {"Vzz_1e21_V_per_m2": -1.66, "asymmetry": 0.32, "isotope": "43Ca", "quadrupole_coupling_size_MHz": 1.63, "highest_NQR_line_MHz": 0.347}, "Ca2": {"Vzz_1e21_V_per_m2": -1.86, "asymmetry": 0.45, "isotope": "43Ca", "quadrupole_coupling_size_MHz": 1.84, "highest_NQR_line_MHz": 0.385}, "Ca3": {"Vzz_1e21_V_per_m2": 0.44, "asymmetry": 0.67, "isotope": "43Ca", "quadrupole_coupling_size_MHz": 0.435, "highest_NQR_line_MHz": 0.089}, "Ca4": {"Vzz_1e21_V_per_m2": -1.07, "asymmetry": 0.69, "isotope": "43Ca", "quadrupole_coupling_size_MHz": 1.06, "highest_NQR_line_MHz": 0.216}, "Mg": {"Vzz_1e21_V_per_m2": -0.49, "asymmetry": 0.31, "Vzz_axis": "along b", "isotope": "25Mg", "quadrupole_coupling_size_MHz": 2.38, "highest_NQR_line_MHz": 0.701}, "Rh": {"Vzz_1e21_V_per_m2": -9.03, "asymmetry": 0.11}}}, "structure": {"cell": {"a": 19.073, "b": 5.775, "c": 7.23, "beta": 110.65}, "sites": [["Ca", "4i", 0.0921, 0, 0.3998], ["Ca", "4i", 0.1369, 0, 0.9411], ["Ca", "4i", 0.2941, 0, 0.7267], ["Ca", "4i", 0.4862, 0, 0.2145], ["Mg", "4i", 0.319, 0, 0.2849], ["Rh", "2a", 0, 0, 0]], "relaxed_in": "r²SCAN", "starting_structure": "a calculated one from the Alexandria database"}, "ground_state": {"method": "r²SCAN", "program": "dft", "energy_above_hull_meV_per_atom": 56, "magnetic_order": "none"}, "notes_on_the_results": {"notes": ["At Ca1, Ca2, Ca3, Ca4 and Rh, a coarser mesh of k-points may change the gradient by up to a quarter, or by 0.04 × 10²¹ V/m² where it is small."]}, "run_times": {"this_property": ["r²SCAN single point with electric field gradients, 2 runs (11 atoms): 11 s (243 k-points) and 24 s (540 k-points) on 16 vCPUs (AMD EPYC)."]}}